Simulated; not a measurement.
{"formula": "BaPtAs", "space_group": "P2_13", "property": "shifts of the vibrations at Γ with pressure", "method": {"name": "harmonic modes at Γ, from force constants by displacements in r²SCAN+rVV10, in cells with 2% less and more volume, with the shape and atoms relaxed", "program": "The DFT code, with our own scripts for the modes and their slopes", "known_error": "In our only test on a metal, Sb, the slope was nearly twice the measured one, while in 14 insulators without moments, half of 62 measured slopes, all under 10 cm⁻¹ per GPa, were met within 0.4."}, "notes": ["A Grüneisen parameter is −d ln ν/d ln V, and a slope is that times the frequency over the bulk modulus, both at zero pressure and 0 K.", "In our tests, two codes' Grüneisen parameters differed by up to 0.15 for lines above 170 cm⁻¹, and mostly by up to 0.4 for those from 90 to 150, and none under 90 was compared. For a line near 90 cm⁻¹ that pressure softens fast, they were −5.9 and −4.4.", "In our tests on 20 non-magnetic metals in r²SCAN, 1.5 times the k-points along each axis changed the highest line's Grüneisen parameter by 3% or less in 18, and by 10 and 14% in the other two.", "The k-points can move a metal's low modes far: in our tests a denser mesh raised one by half in one metal, and made a large imaginary one real in another.", "The values leave out spin–orbit coupling."], "caution": "Some of these results are doubtful; see the notes after them.", "values": {"highest_mode_slope_cm-1_per_GPa": 6.0, "highest_mode_gruneisen_parameter": 2.05, "least_gruneisen_parameter_of_modes_from_50_cm-1": 0.1, "modes": [{"frequency_cm-1": 53, "symmetry": "E", "allowed_in": "Raman", "gruneisen_parameter": 0.1, "slope_cm-1_per_GPa": 0.0, "kinetic_energy_and_motion": "Pt 62%, As 19%, Ba 18%"}, {"frequency_cm-1": 64, "symmetry": "A", "allowed_in": "Raman", "gruneisen_parameter": 1.1, "slope_cm-1_per_GPa": 0.9, "kinetic_energy_and_motion": "Pt 97%"}, {"frequency_cm-1": 70, "symmetry": "T", "allowed_in": "Raman and infrared", "gruneisen_parameter": 0.8, "slope_cm-1_per_GPa": 0.7, "kinetic_energy_and_motion": "Ba 41%, Pt 37%, As 21%"}, {"frequency_cm-1": 73, "symmetry": "A", "allowed_in": "Raman", "gruneisen_parameter": 1.9, "slope_cm-1_per_GPa": 1.7, "kinetic_energy_and_motion": "Ba 95%"}, {"frequency_cm-1": 88, "symmetry": "E", "allowed_in": "Raman", "gruneisen_parameter": 2.0, "slope_cm-1_per_GPa": 2.2, "kinetic_energy_and_motion": "Ba 80%, Pt 18%"}, {"frequency_cm-1": 88, "symmetry": "T", "allowed_in": "Raman and infrared", "gruneisen_parameter": 0.8, "slope_cm-1_per_GPa": 0.9, "kinetic_energy_and_motion": "Pt 54%, Ba 44%"}, {"frequency_cm-1": 89, "symmetry": "T", "allowed_in": "Raman and infrared", "gruneisen_parameter": 1.4, "slope_cm-1_per_GPa": 1.6, "kinetic_energy_and_motion": "Pt 49%, Ba 48%"}, {"frequency_cm-1": 99, "symmetry": "T", "allowed_in": "Raman and infrared", "gruneisen_parameter": 1.9, "slope_cm-1_per_GPa": 2.3, "kinetic_energy_and_motion": "Ba 83%"}, {"frequency_cm-1": 111, "symmetry": "T", "allowed_in": "Raman and infrared", "gruneisen_parameter": 2.1, "slope_cm-1_per_GPa": 2.9, "kinetic_energy_and_motion": "Pt 64%, Ba 30%"}, {"frequency_cm-1": 132, "symmetry": "A", "allowed_in": "Raman", "gruneisen_parameter": 0.9, "slope_cm-1_per_GPa": 1.5, "kinetic_energy_and_motion": "As 98%"}, {"frequency_cm-1": 139, "symmetry": "T", "allowed_in": "Raman and infrared", "gruneisen_parameter": 1.4, "slope_cm-1_per_GPa": 2.3, "kinetic_energy_and_motion": "As 73%, Ba 17%"}, {"frequency_cm-1": 216, "symmetry": "T", "allowed_in": "Raman and infrared", "gruneisen_parameter": 1.96, "slope_cm-1_per_GPa": 5.2, "kinetic_energy_and_motion": "As 95%; stretches Pt–As"}, {"frequency_cm-1": 235, "symmetry": "T", "allowed_in": "Raman and infrared", "gruneisen_parameter": 2.01, "slope_cm-1_per_GPa": 5.9, "kinetic_energy_and_motion": "As 79%, Pt 20%; stretches Pt–As"}, {"frequency_cm-1": 236, "symmetry": "E", "allowed_in": "Raman", "gruneisen_parameter": 2.05, "slope_cm-1_per_GPa": 6.0, "kinetic_energy_and_motion": "As 79%, Pt 20%; stretches Pt–As"}], "bulk_modulus_GPa": 81}, "structure": {"cell": {"a": 6.728}, "sites": [["Ba", "4a", 0.1132, 0.1132, 0.1132], ["Pt", "4a", 0.4034, 0.4034, 0.4034], ["As", "4a", 0.8287, 0.8287, 0.8287]], "relaxed_in": "r²SCAN+rVV10", "starting_structure": "a calculated one from the Materials Project"}, "ground_state": {"method": "r²SCAN+rVV10", "program": "dft", "energy_above_hull_meV_per_atom": 0, "magnetic_order": "none"}, "notes_on_the_results": {"notes": ["If it's really a metal, free electrons largely hide the infrared lines.", "A separate calculation of its harmonic spectrum, by frozen waves, found no imaginary mode at its own wavevectors.", "The remaining notes are on the crystal's structure and ground state.", "Only estimates put some other structures of this formula higher, so one may still be lower. They rest partly on a stored DFT result in the DFT code's r²SCAN, shifted by a fit to the scale of the DFT code's r²SCAN+rVV10, and partly on a structure that a learned potential relaxed, and DFT didn't."]}, "run_times": {"this_property": ["r²SCAN+rVV10 relaxation in a fixed cell, 3 runs (12 atoms, 432 k-points): from 16 s (2 steps) to 24 s (3 steps) on 16 vCPUs (AMD EPYC), summing to 57 s.", "r²SCAN+rVV10 finite-difference Γ-point phonons with their ground state, 3 runs (12 atoms, 432 k-points): 6.6 to 8.2 min each on 16 vCPUs (AMD EPYC), summing to 22 min.", "Together these used 6.1 vCPU-hours."]}}